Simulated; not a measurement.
{"subject": "Diffusion of one Ru adatom on Ag(111) under 3% of biaxial tension", "series": ["Adatoms on Ag(111) under 3% of biaxial tension, in which the adatom changes", "Ru adatoms on Ag(111), under strain, in which the biaxial strain changes"], "substrate": "The cell has Ag₆₄ and one adatom, in 11.88 × 11.88 Å at 60°, and is 22.6 Å high. It was cut from the fcc crystal (a = 4.077 Å in r²SCAN+rVV10), with close-packed rows along x, and its lowest 32 atoms are held. The clean slab was relaxed in each semilocal method, also from one random shake, which found nothing lower by over 0.02 eV. No other reconstruction was tried, whatever the real face does.", "method": {"r²SCAN+rVV10": "Plane-wave PAW in the DFT code, with a cutoff of 450 eV (the middle of a smooth one), 3 × 3 k-points centred on Γ, Gaussian smearing of 0.15 eV extrapolated to zero, and a dipole correction. Spin is collinear, with a free moment. Each site and saddle is converged to 0.03 eV/Å on DFT's own forces, and each saddle's DFT curvature along its path is negative or nearly zero, unless a doubt says otherwise. Forces had an SCF tolerance of 1e-6 eV an atom, which is looser than the default. Each energy had the default, and the program's search for lower electronic states.", "PBEsol": "Converged in the same way at its own lattice constant (-0.6%), with a cutoff of 420 eV. Its points began at r²SCAN+rVV10's, and it had no search of its own for other sites or paths.", "RPBE": "Converged in the same way at its own lattice constant (+3.3%), with a cutoff of 420 eV. Its points began at r²SCAN+rVV10's, and it had no search of its own for other sites or paths.", "search": "The learned potential PET-MAD-S v1.6.0 and then PET-OMat-S v1.0.0, corrected to this case's 17 r²SCAN+rVV10 points, proposed the structures. From 6 unlike places it found 2 sites and traced 1 path between sites, and 4 exchanges with one surface atom, of which DFT followed the lowest if it came within about 0.6 eV of the hops. Every energy here is DFT's, but which sites a saddle joins, and the stability of each point in other directions, rest on that corrected potential. An exchange that DFT didn't follow can still end far below the adatom's lowest site.", "left_out": "The energies have no zero-point or thermal part, and no spin–orbit coupling. The cell is neutral, and the surface has no defects but those named."}, "known_errors": ["No measurement on a strained, capped, alloyed or partly covered metal was compared. Against 87 measured barriers on flat faces, mostly of metals, r²SCAN+rVV10's median error is 26% (0.08 eV), more often too high than too low, which misses our mark of 20%. Between cases that share an adatom or a substrate and differ by over 0.1 eV, it has the right order in 169 of 186 pairs, with a mean error of 47% of the mean difference. The measurements have errors too, and those of different laboratories sometimes differ severalfold. On the 67 that all three have, the median errors are 25% in r²SCAN+rVV10, 26% in PBEsol and 19% in RPBE.", "Against 26 measured adsorption energies of metal atoms, nearly all on metals, r²SCAN+rVV10's median error is 26% (0.53 eV; always guessing the measured median gives 15%), and it binds too strongly in 21. That misses our mark of 10%.", "A harder search from other starts, begun on another potential, was made for 24 random cases of this sort. It changed none of 31 barriers by over 0.03 eV, and 2 more had a value in only one of the searches. Rearranged structures are only met by chance, and it met one over 0.1 eV below the usual search's lowest in 1 of those cases. In one its lowest site was 1.6 eV (20%) higher.", "In 15 random cases on flat metals, two more layers with a finer k-mesh and more vacuum changed barriers by a mean of 0.01 eV (2% of their mean size) and at most 0.03 eV, and adsorption energies by a mean of 0.04 eV (1% or less of their mean size) and at most 0.14 eV. In 1 case the larger cell gave no barrier. In one more the two cells' lowest sites were unlike structures, 2.8 eV apart.", "In 11 random cases on flat metals, a wider cell changed barriers by a mean of 0.01 eV (3% of their mean size) and at most 0.07 eV, and adsorption energies by a mean of 0.04 eV (1% of their mean size) and at most 0.11 eV. In one more the two cells' lowest sites were unlike structures, 1.1 eV apart."], "meanings": "An adsorption energy is from the clean slab and the free atom, and is negative where the atom binds. A barrier for hopping is the highest saddle on the lowest route that was found from the adatom's lowest site to a copy of it, less that site's energy. A structure counts as rearranged, and not as a site, if an atom of the slab has left its place, or if the adatom lies over 2 Å below where it would touch the slab from above (by covalent radii).", "energies_eV": {"barrier for hopping, in the easiest direction": {"r²SCAN+rVV10": 0.039, "PBEsol": 0.032, "RPBE": 0.02}, "adsorption energy": {"r²SCAN+rVV10": -2.699, "PBEsol": -3.061, "RPBE": -2.007}}, "agreement_between_methods": ["The barrier for hopping spans 0.019 eV among these 3 methods, or 63% of their mean size.", "The adsorption energy spans 1.054 eV among these 3 methods, or 41% of their mean size.", "They agree on the sign of each energy that more than one of them gives."], "rates_per_second": {"about": "At 25, 100, 250 and 400 °C, for crossing one copy of that saddle from the site that its barrier counts from, by transition-state theory with no tunnelling or recrossing. Every method takes r²SCAN+rVV10's prefactors, which treat the adatom alone, on a held slab, as a quantum harmonic oscillator. The prefactors haven't been checked against measurements, and an error of 0.1 eV in a barrier changes a rate 49-fold at 25 °C and 5.6-fold at 400 °C.", "hopping, in the easiest direction": {"prefactor": "1.7e12, 1.7e12, 1.7e12, 1.7e12 (from vibrations of 2.4, 2.4 and 4.0 THz at the site, and 3.3 and 4.0 THz across the saddle)", "note": "The barrier is under 3 kT from 25 °C in r²SCAN+rVV10, PBEsol and RPBE. The motion is then no longer by separate hops, and the rate is only a scale.", "r²SCAN+rVV10": "3.7e11, 5.1e11, 7.2e11, 8.7e11", "PBEsol": "4.9e11, 6.3e11, 8.4e11, 9.8e11", "RPBE": "7.8e11, 9.1e11, 1.1e12, 1.2e12", "fastest_over_slowest": "2.1, 1.8, 1.5, 1.4"}}, "routes_in_r²SCAN+rVV10": {"barrier for hopping, in the easiest direction": "Routes of this height span the whole plane. On the corrected potential one of them has 2 moves, of 1.7 and 1.7 Å, and advances by (1.5, -2.6) Å."}, "sites_and_saddles_in_r²SCAN+rVV10": {"lowest site": {"place": "an fcc hollow (above no atom of the second layer)", "nearest_neighbours_A": "3 Ag at 2.67", "height_over_the_clean_slab's_outermost_atom_A": 1.94, "most_displaced_atom_of_the_slab": "Ag, by 0.11 Å", "adatom's_Bader_charge_e": 0.15, "adatom's_Hirshfeld_moment_muB": 2.89, "cell's_moment_muB": 3.04, "change_in_the_work_function_eV": -0.22, "atoms_around_the_adatom_A": "Ru 0.00 0.00 0.00; Ag 1.58 -0.91 -1.95; Ag 0.00 1.82 -1.95; Ag -1.58 -0.91 -1.95; Ag 2.95 1.70 -1.90; Ag 0.00 -3.41 -1.90; Ag -2.95 1.70 -1.90"}, "saddle of the hop": {"energy_over_the_lowest_site_eV": 0.039, "place": "0.2 Å from a bridge", "nearest_neighbours_A": "2 Ag at 2.62, 1 Ag at 2.88, 1 Ag at 3.13", "height_over_the_clean_slab's_outermost_atom_A": 1.89, "most_displaced_atom_of_the_slab": "Ag, by 0.24 Å", "adatom's_Bader_charge_e": 0.14, "adatom's_Hirshfeld_moment_muB": 2.81, "cell's_moment_muB": 2.93, "change_in_the_work_function_eV": -0.19, "adatom's_rough_share_of_the_motion_along_the_path": 0.77, "atoms_around_the_adatom_A": "Ru 0.00 0.00 0.00; Ag -1.71 0.21 -1.97; Ag 1.71 0.21 -1.97; Ag 0.00 -2.28 -1.77; Ag 0.00 2.59 -1.75; Ag 0.00 -0.63 -4.14"}, "other site 1": {"energy_over_the_lowest_site_eV": 0.018, "place": "an hcp hollow (above an atom of the second layer)", "nearest_neighbours_A": "3 Ag at 2.67", "height_over_the_clean_slab's_outermost_atom_A": 1.95, "most_displaced_atom_of_the_slab": "Ag, by 0.11 Å", "adatom's_Bader_charge_e": 0.15, "adatom's_Hirshfeld_moment_muB": 2.89, "cell's_moment_muB": 3.04, "change_in_the_work_function_eV": -0.21, "atoms_around_the_adatom_A": "Ru 0.00 0.00 0.00; Ag -1.58 0.91 -1.95; Ag 0.00 -1.83 -1.95; Ag 1.58 0.91 -1.95; Ag 0.00 3.41 -1.92; Ag 2.95 -1.70 -1.92; Ag -2.95 -1.71 -1.92"}}, "clean_surface": {"work_function_eV": {"r²SCAN+rVV10": 4.41, "PBEsol": 4.49, "RPBE": 4.13}, "top_layer's_d_band_centre_from_the_Fermi_level_eV": {"r²SCAN+rVV10": {"Ag": -4.35}}}, "free_atom": {"moment_muB": {"r²SCAN+rVV10": 4.0, "PBEsol": 4.0, "RPBE": 4.0}}, "run_times": ["r²SCAN+rVV10 relaxation of a bulk metal in the DFT code (1 atoms): 8 s on 8 vCPUs (AMD EPYC).", "r²SCAN+rVV10 relaxation of a clean slab (64 atoms): 330 s on 16 vCPUs (AMD EPYC).", "search for sites and paths on the learned potential PET-MAD-S v1.6.0 (65 atoms): 271 s on 8 vCPUs (AMD EPYC).", "r²SCAN+rVV10 single points that steer the search in the DFT code, 5 runs (65 atoms): 176 to 641 s each on 16 vCPUs (AMD EPYC, AMD EPYC 9755, Intel Xeon).", "search for sites and paths on the learned potential PET-OMat-S v1.0.0, corrected to the DFT points so far, 4 runs (65 atoms): 59 to 292 s each on 8 vCPUs (AMD EPYC, Intel Xeon).", "r²SCAN+rVV10 points that settle a minimum, and its search for lower states, in the DFT code, 2 runs (65 atoms): 905 to 1,135 s each on 16 vCPUs (Intel Xeon).", "r²SCAN+rVV10 points that settle a saddle, and its search for lower states, in the DFT code, 2 runs (65 atoms): 714 to 1,989 s each on 16 vCPUs (Intel Xeon).", "r²SCAN+rVV10 single point of a clean slab, with the search for lower states, in the DFT code (64 atoms): 1,107 s on 16 vCPUs (Intel Xeon).", "r²SCAN+rVV10 states of a free atom in the DFT code (1 atoms): 40 s on 8 vCPUs (AMD EPYC).", "r²SCAN+rVV10 single points for the adatom's vibrations in the DFT code, 2 runs (65 atoms): 1,259 to 1,668 s each on 16 vCPUs (Intel Xeon).", "PBEsol relaxation of a bulk metal in the DFT code (1 atoms): 8 s on 8 vCPUs (AMD EPYC).", "PBEsol relaxation of a clean slab, 2 runs (64 atoms): 21 to 232 s each on 16 vCPUs (AMD EPYC).", "PBEsol single point of a clean slab, with the search for lower states, in the DFT code (64 atoms): 393 s on 16 vCPUs (Intel Xeon).", "PBEsol states of a free atom in the DFT code (1 atoms): 14 s on 8 vCPUs (AMD EPYC).", "PBEsol points that settle a minimum, and its search for lower states, in the DFT code, 2 runs (65 atoms): 339 to 655 s each on 16 vCPUs (Intel Xeon).", "PBEsol points that settle a saddle, and its search for lower states, in the DFT code (65 atoms): 539 s on 16 vCPUs (Intel Xeon).", "RPBE relaxation of a bulk metal in the DFT code (1 atoms): 8 s on 8 vCPUs (AMD EPYC).", "RPBE relaxation of a clean slab, 2 runs (64 atoms): 19 to 637 s each on 16 vCPUs (AMD EPYC, Intel Xeon).", "RPBE single point of a clean slab, with the search for lower states, in the DFT code (64 atoms): 309 s on 16 vCPUs (Intel Xeon).", "RPBE states of a free atom in the DFT code (1 atoms): 16 s on 8 vCPUs (AMD EPYC).", "RPBE points that settle a minimum, and its search for lower states, in the DFT code, 2 runs (65 atoms): 278 to 352 s each on 16 vCPUs (AMD EPYC).", "RPBE points that settle a saddle, and its search for lower states, in the DFT code (65 atoms): 1,319 s on 16 vCPUs (Intel Xeon)."]}